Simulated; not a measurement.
{"series": "O₂ molecules in amorphous In–Ga–Zn oxides with Ga:Zn = 1:3", "what_changes": "In's share of the cations, and the rate of cooling where the members' names differ in it", "about": "These values are gathered from the members' own records, and the series may have further members that aren't given here. A pair of members is compared in the methods that have both. The methods disagree on it if two put it in opposite orders, each by more than any stated margin, and it's otherwise too close to tell if one is within that margin. Signs are counted likewise. A percentage is null where the mean size is within the margin. Agreement between methods doesn't show that they're right.", "quantities": [{"quantity": "the mean over sites of the level (0/−2) from the conduction edge, in eV", "methods_and_checks": ["Plane-wave PAW DFT in our DFT code, in periodic amorphous cells of about 72 metal atoms that a learned potential quenched and r²SCAN relaxed. r²SCAN found the structures, and the hybrids are single points there. DD-PBE0 has 1/ε∞ of exact exchange, and HISS is a double range-separated hybrid. Each site is an O that was chosen beside its cell's widest void. \"HSE06, relaxed\" is no single point, but has each structure converged again in HSE06. At each charge DFT relaxed starting structures about the site. Where a first round of those gave a form of the wanted sort, with an even number of electrons, a learned potential proposed more. The lowest form of that sort was taken, which needn't be the lowest in the cell. Where hops were searched, it then settled, step by step, into any lower minimum that it reaches with its charge kept, either over less than 0.2 eV or, if that minimum is no hop away, by a way no higher than its lowest hop. The film wasn't annealed about it. The two added O stay bonded: as a molecule at 0, a superoxide at −1 and a peroxide at −2. Unlike other even forms, the molecule was relaxed with spin, as a triplet, and has to keep at least 1.4 of its spin of 2 on its own atoms. Two separate added O may lie lower, and so may the charge −4, as two oxide ions. The first starts lay within about 3.5 Å of the chosen O, and were followed wherever they relaxed to. No dispersion correction was added, which would lower a molecule's energy in the film. Its turning and rattling are treated as harmonic vibrations, which is crude in a wide void. A formation energy has the Fermi level at the same method's conduction edge, counts O from ½O₂ at rest, and has Kumagai and Oba's correction for a charge's images. A level (q/q′) is the Fermi level at which those charges' lowest forms tie. Unless they say otherwise, levels are counted from the same method's conduction edge in the perfect cell, with its atoms at rest, so a positive one is in the band. The valence edge is that cell's highest filled level, and a level under it means that the holes would rather be in the band. Two charges' forms may lie at different places, and what is calculated from both then includes the energy of that move. A site that has no such form, as one that traps nothing, has no value. Two sites that lead to one form count once. The methods share their sites, so they can agree on a difference that is only the sites' scatter. At 30 sites of ten such defects in three compositions, r²SCAN's search was repeated with up to twice the starts and other random shakes. Of their 55 forms, 51 kept their energy within 0.05 eV. The other four differed by 0.3 to 0.5 eV (20 to 35% of r²SCAN's mean gap), two each way, so a search can miss a lower form. In cells four times as large, relaxed again in r²SCAN at the lower cutoff and with no new search, 55 formation energies moved by 0.13 eV, and 39 levels by 0.12 (root mean squares; both about 9% of that gap). Those of charged added O, of two holes and of two trapped electrons moved by up to 0.5. At the same structures, 16 r²SCAN levels differed in VASP by 0.04 eV, and 47 formation energies by 0.08 (root mean squares; 3 and 6% of that gap). From each method's conduction edge, 27 two-electron levels of added O, and of N, F or Cl in an O's place, lay on average 0.60 eV higher in r²SCAN than in the RPA with G₀W₀'s edge, and 0.42 higher in HSE06 (20 and 14% of G₀W₀'s gap). DD-PBE0's and HISS's differed from the RPA's by 2 and 4% of it (root mean squares). No energy or level of this defect in an amorphous film was compared with a measurement, so those and their trends with composition are unchecked. We found no sound measured energy of a peroxide of In, Ga or Zn. In crystals, the enthalpies of making Li₂O₂, SrO₂ and BaO₂ from their metals' oxides and O₂ were compared with measured ones, at 298 K and with r²SCAN's harmonic modes. HSE06's were too high by 0.29 eV for each added O (a root mean square; 49% of their size), which misses our bar of 0.2 eV, DD-PBE0's by 49%, HISS's by 41% and r²SCAN's by 27%. HSE06's changes between metals were off by 17% of the measured changes, within our bar of 50%. HSE06's gap of amorphous InGaZnO₄ is 21% under measured ones, and DD-PBE0's and HISS's are 8 to 9% over."], "members": [{"member": "In:Ga:Zn = 2:1:3, cooled at 10 K/ps", "note": "Over 7 of 7 sites, with a standard error of about 0.10. Hops were searched at 7 sites, which lets a form settle lower.", "r²SCAN": -0.39, "HSE06": -0.67, "DD-PBE0": -1.02, "HISS": -1.16, "HSE06, relaxed": -0.68}, {"member": "In:Ga:Zn = 5:1:3, cooled at 10 K/ps", "note": "Over 5 of 6 sites, with a standard error of about 0.15. Hops were searched at 6 sites, which lets a form settle lower.", "r²SCAN": -0.15, "HSE06": -0.37, "DD-PBE0": -0.7, "HISS": -0.84, "HSE06, relaxed": -0.4}], "agreement": {"margin": 0.21, "all methods": {"on_each_member's_sign": {"agree": 1, "disagree": 0, "too_close_to_tell": 1}, "on_each_pair's_order": {"agree": 1, "disagree": 0}}, "HSE06 against r²SCAN": {"on_each_member's_sign": {"agree": 1, "disagree": 0, "too_close_to_tell": 1}, "on_each_pair's_order": {"agree": 1, "disagree": 0}, "mean_difference": -0.25, "mean_absolute_difference_as_percent_of_the_mean_size": 92.6, "mean_absolute_difference_in_changes_between_members_as_percent_of_their_mean_size": 25.0}, "DD-PBE0 against r²SCAN": {"on_each_member's_sign": {"agree": 1, "disagree": 0, "too_close_to_tell": 1}, "on_each_pair's_order": {"agree": 1, "disagree": 0}, "mean_difference": -0.59, "mean_absolute_difference_as_percent_of_the_mean_size": 218.5, "mean_absolute_difference_in_changes_between_members_as_percent_of_their_mean_size": 33.3}, "HISS against r²SCAN": {"on_each_member's_sign": {"agree": 1, "disagree": 0, "too_close_to_tell": 1}, "on_each_pair's_order": {"agree": 1, "disagree": 0}, "mean_difference": -0.73, "mean_absolute_difference_as_percent_of_the_mean_size": 270.4, "mean_absolute_difference_in_changes_between_members_as_percent_of_their_mean_size": 33.3}, "HSE06, relaxed against r²SCAN": {"on_each_member's_sign": {"agree": 1, "disagree": 0, "too_close_to_tell": 1}, "on_each_pair's_order": {"agree": 1, "disagree": 0}, "mean_difference": -0.27, "mean_absolute_difference_as_percent_of_the_mean_size": 100.0, "mean_absolute_difference_in_changes_between_members_as_percent_of_their_mean_size": 16.7}}}, {"quantity": "the mean over sites of the level (0/−1) from the conduction edge, in eV", "methods_and_checks": ["Plane-wave PAW DFT in our DFT code, in periodic amorphous cells of about 72 metal atoms that a learned potential quenched and r²SCAN relaxed. r²SCAN found the structures, and the hybrids are single points there. DD-PBE0 has 1/ε∞ of exact exchange, and HISS is a double range-separated hybrid. Each site is an O that was chosen beside its cell's widest void. \"HSE06, relaxed\" is no single point, but has each structure converged again in HSE06. At each charge DFT relaxed starting structures about the site. Where a first round of those gave a form of the wanted sort, with an even number of electrons, a learned potential proposed more. The lowest form of that sort was taken, which needn't be the lowest in the cell. Where hops were searched, it then settled, step by step, into any lower minimum that it reaches with its charge kept, either over less than 0.2 eV or, if that minimum is no hop away, by a way no higher than its lowest hop. The film wasn't annealed about it. The two added O stay bonded: as a molecule at 0, a superoxide at −1 and a peroxide at −2. Unlike other even forms, the molecule was relaxed with spin, as a triplet, and has to keep at least 1.4 of its spin of 2 on its own atoms. Two separate added O may lie lower, and so may the charge −4, as two oxide ions. The first starts lay within about 3.5 Å of the chosen O, and were followed wherever they relaxed to. No dispersion correction was added, which would lower a molecule's energy in the film. Its turning and rattling are treated as harmonic vibrations, which is crude in a wide void. A formation energy has the Fermi level at the same method's conduction edge, counts O from ½O₂ at rest, and has Kumagai and Oba's correction for a charge's images. A level (q/q′) is the Fermi level at which those charges' lowest forms tie. Unless they say otherwise, levels are counted from the same method's conduction edge in the perfect cell, with its atoms at rest, so a positive one is in the band. The valence edge is that cell's highest filled level, and a level under it means that the holes would rather be in the band. Two charges' forms may lie at different places, and what is calculated from both then includes the energy of that move. A site that has no such form, as one that traps nothing, has no value. Two sites that lead to one form count once. The methods share their sites, so they can agree on a difference that is only the sites' scatter. At 30 sites of ten such defects in three compositions, r²SCAN's search was repeated with up to twice the starts and other random shakes. Of their 55 forms, 51 kept their energy within 0.05 eV. The other four differed by 0.3 to 0.5 eV (20 to 35% of r²SCAN's mean gap), two each way, so a search can miss a lower form. In cells four times as large, relaxed again in r²SCAN at the lower cutoff and with no new search, 55 formation energies moved by 0.13 eV, and 39 levels by 0.12 (root mean squares; both about 9% of that gap). Those of charged added O, of two holes and of two trapped electrons moved by up to 0.5. At the same structures, 16 r²SCAN levels differed in VASP by 0.04 eV, and 47 formation energies by 0.08 (root mean squares; 3 and 6% of that gap). From each method's conduction edge, 27 two-electron levels of added O, and of N, F or Cl in an O's place, lay on average 0.60 eV higher in r²SCAN than in the RPA with G₀W₀'s edge, and 0.42 higher in HSE06 (20 and 14% of G₀W₀'s gap). DD-PBE0's and HISS's differed from the RPA's by 2 and 4% of it (root mean squares). No energy or level of this defect in an amorphous film was compared with a measurement, so those and their trends with composition are unchecked. We found no sound measured energy of a peroxide of In, Ga or Zn. In crystals, the enthalpies of making Li₂O₂, SrO₂ and BaO₂ from their metals' oxides and O₂ were compared with measured ones, at 298 K and with r²SCAN's harmonic modes. HSE06's were too high by 0.29 eV for each added O (a root mean square; 49% of their size), which misses our bar of 0.2 eV, DD-PBE0's by 49%, HISS's by 41% and r²SCAN's by 27%. HSE06's changes between metals were off by 17% of the measured changes, within our bar of 50%. HSE06's gap of amorphous InGaZnO₄ is 21% under measured ones, and DD-PBE0's and HISS's are 8 to 9% over."], "members": [{"member": "In:Ga:Zn = 2:1:3, cooled at 10 K/ps", "note": "Over 7 of 7 sites, with a standard error of about 0.11. Hops were searched at 7 sites, which lets a form settle lower.", "r²SCAN": -0.38, "HSE06": -0.72, "DD-PBE0": -1.08, "HISS": -1.25}, {"member": "In:Ga:Zn = 5:1:3, cooled at 10 K/ps", "note": "Over 6 of 6 sites, with a standard error of about 0.16. Hops were searched at 6 sites, which lets a form settle lower.", "r²SCAN": -0.33, "HSE06": -0.59, "DD-PBE0": -0.92, "HISS": -1.1, "HSE06, relaxed": -0.61}], "agreement": {"margin": 0.22, "all methods": {"on_each_member's_sign": {"agree": 2, "disagree": 0}, "on_each_pair's_order": {"agree": 0, "disagree": 0, "too_close_to_tell": 1}}, "HSE06 against r²SCAN": {"on_each_member's_sign": {"agree": 2, "disagree": 0}, "on_each_pair's_order": {"agree": 0, "disagree": 0, "too_close_to_tell": 1}, "mean_difference": -0.3, "mean_absolute_difference_as_percent_of_the_mean_size": 84.5, "mean_absolute_difference_in_changes_between_members_as_percent_of_their_mean_size": null}, "DD-PBE0 against r²SCAN": {"on_each_member's_sign": {"agree": 2, "disagree": 0}, "on_each_pair's_order": {"agree": 0, "disagree": 0, "too_close_to_tell": 1}, "mean_difference": -0.645, "mean_absolute_difference_as_percent_of_the_mean_size": 181.7, "mean_absolute_difference_in_changes_between_members_as_percent_of_their_mean_size": null}, "HISS against r²SCAN": {"on_each_member's_sign": {"agree": 2, "disagree": 0}, "on_each_pair's_order": {"agree": 0, "disagree": 0, "too_close_to_tell": 1}, "mean_difference": -0.82, "mean_absolute_difference_as_percent_of_the_mean_size": 231.0, "mean_absolute_difference_in_changes_between_members_as_percent_of_their_mean_size": null}}}, {"quantity": "the mean over sites of the level (−1/−2) from the conduction edge, in eV", "methods_and_checks": ["Plane-wave PAW DFT in our DFT code, in periodic amorphous cells of about 72 metal atoms that a learned potential quenched and r²SCAN relaxed. r²SCAN found the structures, and the hybrids are single points there. DD-PBE0 has 1/ε∞ of exact exchange, and HISS is a double range-separated hybrid. Each site is an O that was chosen beside its cell's widest void. \"HSE06, relaxed\" is no single point, but has each structure converged again in HSE06. At each charge DFT relaxed starting structures about the site. Where a first round of those gave a form of the wanted sort, with an even number of electrons, a learned potential proposed more. The lowest form of that sort was taken, which needn't be the lowest in the cell. Where hops were searched, it then settled, step by step, into any lower minimum that it reaches with its charge kept, either over less than 0.2 eV or, if that minimum is no hop away, by a way no higher than its lowest hop. The film wasn't annealed about it. The two added O stay bonded: as a molecule at 0, a superoxide at −1 and a peroxide at −2. Unlike other even forms, the molecule was relaxed with spin, as a triplet, and has to keep at least 1.4 of its spin of 2 on its own atoms. Two separate added O may lie lower, and so may the charge −4, as two oxide ions. The first starts lay within about 3.5 Å of the chosen O, and were followed wherever they relaxed to. No dispersion correction was added, which would lower a molecule's energy in the film. Its turning and rattling are treated as harmonic vibrations, which is crude in a wide void. A formation energy has the Fermi level at the same method's conduction edge, counts O from ½O₂ at rest, and has Kumagai and Oba's correction for a charge's images. A level (q/q′) is the Fermi level at which those charges' lowest forms tie. Unless they say otherwise, levels are counted from the same method's conduction edge in the perfect cell, with its atoms at rest, so a positive one is in the band. The valence edge is that cell's highest filled level, and a level under it means that the holes would rather be in the band. Two charges' forms may lie at different places, and what is calculated from both then includes the energy of that move. A site that has no such form, as one that traps nothing, has no value. Two sites that lead to one form count once. The methods share their sites, so they can agree on a difference that is only the sites' scatter. At 30 sites of ten such defects in three compositions, r²SCAN's search was repeated with up to twice the starts and other random shakes. Of their 55 forms, 51 kept their energy within 0.05 eV. The other four differed by 0.3 to 0.5 eV (20 to 35% of r²SCAN's mean gap), two each way, so a search can miss a lower form. In cells four times as large, relaxed again in r²SCAN at the lower cutoff and with no new search, 55 formation energies moved by 0.13 eV, and 39 levels by 0.12 (root mean squares; both about 9% of that gap). Those of charged added O, of two holes and of two trapped electrons moved by up to 0.5. At the same structures, 16 r²SCAN levels differed in VASP by 0.04 eV, and 47 formation energies by 0.08 (root mean squares; 3 and 6% of that gap). From each method's conduction edge, 27 two-electron levels of added O, and of N, F or Cl in an O's place, lay on average 0.60 eV higher in r²SCAN than in the RPA with G₀W₀'s edge, and 0.42 higher in HSE06 (20 and 14% of G₀W₀'s gap). DD-PBE0's and HISS's differed from the RPA's by 2 and 4% of it (root mean squares). No energy or level of this defect in an amorphous film was compared with a measurement, so those and their trends with composition are unchecked. We found no sound measured energy of a peroxide of In, Ga or Zn. In crystals, the enthalpies of making Li₂O₂, SrO₂ and BaO₂ from their metals' oxides and O₂ were compared with measured ones, at 298 K and with r²SCAN's harmonic modes. HSE06's were too high by 0.29 eV for each added O (a root mean square; 49% of their size), which misses our bar of 0.2 eV, DD-PBE0's by 49%, HISS's by 41% and r²SCAN's by 27%. HSE06's changes between metals were off by 17% of the measured changes, within our bar of 50%. HSE06's gap of amorphous InGaZnO₄ is 21% under measured ones, and DD-PBE0's and HISS's are 8 to 9% over."], "members": [{"member": "In:Ga:Zn = 2:1:3, cooled at 10 K/ps", "note": "Over 7 of 7 sites, with a standard error of about 0.13. Hops were searched at 7 sites, which lets a form settle lower.", "r²SCAN": -0.4, "HSE06": -0.61, "DD-PBE0": -0.95, "HISS": -1.07}, {"member": "In:Ga:Zn = 5:1:3, cooled at 10 K/ps", "note": "Over 5 of 6 sites, with a standard error of about 0.14. Hops were searched at 6 sites, which lets a form settle lower.", "r²SCAN": 0.05, "HSE06": -0.11, "DD-PBE0": -0.43, "HISS": -0.54, "HSE06, relaxed": -0.16}], "agreement": {"margin": 0.19, "all methods": {"on_each_member's_sign": {"agree": 1, "disagree": 0, "too_close_to_tell": 1}, "on_each_pair's_order": {"agree": 1, "disagree": 0}}, "HSE06 against r²SCAN": {"on_each_member's_sign": {"agree": 1, "disagree": 0, "too_close_to_tell": 1}, "on_each_pair's_order": {"agree": 1, "disagree": 0}, "mean_difference": -0.185, "mean_absolute_difference_as_percent_of_the_mean_size": 82.2, "mean_absolute_difference_in_changes_between_members_as_percent_of_their_mean_size": 11.1}, "DD-PBE0 against r²SCAN": {"on_each_member's_sign": {"agree": 1, "disagree": 0, "too_close_to_tell": 1}, "on_each_pair's_order": {"agree": 1, "disagree": 0}, "mean_difference": -0.515, "mean_absolute_difference_as_percent_of_the_mean_size": 228.9, "mean_absolute_difference_in_changes_between_members_as_percent_of_their_mean_size": 15.6}, "HISS against r²SCAN": {"on_each_member's_sign": {"agree": 1, "disagree": 0, "too_close_to_tell": 1}, "on_each_pair's_order": {"agree": 1, "disagree": 0}, "mean_difference": -0.63, "mean_absolute_difference_as_percent_of_the_mean_size": 280.0, "mean_absolute_difference_in_changes_between_members_as_percent_of_their_mean_size": 17.8}}}, {"quantity": "the mean over sites of the correlation energy U, which is the second electron's level less the first's, in eV", "methods_and_checks": ["Plane-wave PAW DFT in our DFT code, in periodic amorphous cells of about 72 metal atoms that a learned potential quenched and r²SCAN relaxed. r²SCAN found the structures, and the hybrids are single points there. DD-PBE0 has 1/ε∞ of exact exchange, and HISS is a double range-separated hybrid. Each site is an O that was chosen beside its cell's widest void. \"HSE06, relaxed\" is no single point, but has each structure converged again in HSE06. At each charge DFT relaxed starting structures about the site. Where a first round of those gave a form of the wanted sort, with an even number of electrons, a learned potential proposed more. The lowest form of that sort was taken, which needn't be the lowest in the cell. Where hops were searched, it then settled, step by step, into any lower minimum that it reaches with its charge kept, either over less than 0.2 eV or, if that minimum is no hop away, by a way no higher than its lowest hop. The film wasn't annealed about it. The two added O stay bonded: as a molecule at 0, a superoxide at −1 and a peroxide at −2. Unlike other even forms, the molecule was relaxed with spin, as a triplet, and has to keep at least 1.4 of its spin of 2 on its own atoms. Two separate added O may lie lower, and so may the charge −4, as two oxide ions. The first starts lay within about 3.5 Å of the chosen O, and were followed wherever they relaxed to. No dispersion correction was added, which would lower a molecule's energy in the film. Its turning and rattling are treated as harmonic vibrations, which is crude in a wide void. A formation energy has the Fermi level at the same method's conduction edge, counts O from ½O₂ at rest, and has Kumagai and Oba's correction for a charge's images. A level (q/q′) is the Fermi level at which those charges' lowest forms tie. Unless they say otherwise, levels are counted from the same method's conduction edge in the perfect cell, with its atoms at rest, so a positive one is in the band. The valence edge is that cell's highest filled level, and a level under it means that the holes would rather be in the band. Two charges' forms may lie at different places, and what is calculated from both then includes the energy of that move. A site that has no such form, as one that traps nothing, has no value. Two sites that lead to one form count once. The methods share their sites, so they can agree on a difference that is only the sites' scatter. At 30 sites of ten such defects in three compositions, r²SCAN's search was repeated with up to twice the starts and other random shakes. Of their 55 forms, 51 kept their energy within 0.05 eV. The other four differed by 0.3 to 0.5 eV (20 to 35% of r²SCAN's mean gap), two each way, so a search can miss a lower form. In cells four times as large, relaxed again in r²SCAN at the lower cutoff and with no new search, 55 formation energies moved by 0.13 eV, and 39 levels by 0.12 (root mean squares; both about 9% of that gap). Those of charged added O, of two holes and of two trapped electrons moved by up to 0.5. At the same structures, 16 r²SCAN levels differed in VASP by 0.04 eV, and 47 formation energies by 0.08 (root mean squares; 3 and 6% of that gap). From each method's conduction edge, 27 two-electron levels of added O, and of N, F or Cl in an O's place, lay on average 0.60 eV higher in r²SCAN than in the RPA with G₀W₀'s edge, and 0.42 higher in HSE06 (20 and 14% of G₀W₀'s gap). DD-PBE0's and HISS's differed from the RPA's by 2 and 4% of it (root mean squares). No energy or level of this defect in an amorphous film was compared with a measurement, so those and their trends with composition are unchecked. We found no sound measured energy of a peroxide of In, Ga or Zn. In crystals, the enthalpies of making Li₂O₂, SrO₂ and BaO₂ from their metals' oxides and O₂ were compared with measured ones, at 298 K and with r²SCAN's harmonic modes. HSE06's were too high by 0.29 eV for each added O (a root mean square; 49% of their size), which misses our bar of 0.2 eV, DD-PBE0's by 49%, HISS's by 41% and r²SCAN's by 27%. HSE06's changes between metals were off by 17% of the measured changes, within our bar of 50%. HSE06's gap of amorphous InGaZnO₄ is 21% under measured ones, and DD-PBE0's and HISS's are 8 to 9% over."], "members": [{"member": "In:Ga:Zn = 2:1:3, cooled at 10 K/ps", "note": "Over 7 of 7 sites, with a standard error of about 0.14. Hops were searched at 7 sites, which lets a form settle lower.", "r²SCAN": -0.01, "HSE06": 0.12, "DD-PBE0": 0.13, "HISS": 0.19}, {"member": "In:Ga:Zn = 5:1:3, cooled at 10 K/ps", "note": "Over 5 of 6 sites, with a standard error of about 0.13. Hops were searched at 6 sites, which lets a form settle lower.", "r²SCAN": 0.4, "HSE06": 0.52, "DD-PBE0": 0.53, "HISS": 0.6, "HSE06, relaxed": 0.48}], "agreement": {"margin": 0.19, "all methods": {"on_each_member's_sign": {"agree": 1, "disagree": 0, "too_close_to_tell": 1}, "on_each_pair's_order": {"agree": 1, "disagree": 0}}, "HSE06 against r²SCAN": {"on_each_member's_sign": {"agree": 1, "disagree": 0, "too_close_to_tell": 1}, "on_each_pair's_order": {"agree": 1, "disagree": 0}, "mean_difference": 0.125, "mean_absolute_difference_as_percent_of_the_mean_size": 61.0, "mean_absolute_difference_in_changes_between_members_as_percent_of_their_mean_size": 2.4}, "DD-PBE0 against r²SCAN": {"on_each_member's_sign": {"agree": 1, "disagree": 0, "too_close_to_tell": 1}, "on_each_pair's_order": {"agree": 1, "disagree": 0}, "mean_difference": 0.135, "mean_absolute_difference_as_percent_of_the_mean_size": 65.9, "mean_absolute_difference_in_changes_between_members_as_percent_of_their_mean_size": 2.4}, "HISS against r²SCAN": {"on_each_member's_sign": {"agree": 1, "disagree": 0, "too_close_to_tell": 1}, "on_each_pair's_order": {"agree": 1, "disagree": 0}, "mean_difference": 0.2, "mean_absolute_difference_as_percent_of_the_mean_size": 97.6, "mean_absolute_difference_in_changes_between_members_as_percent_of_their_mean_size": 0.0}}}, {"quantity": "the mean over sites of the formation energy at charge 0, in eV", "methods_and_checks": ["Plane-wave PAW DFT in our DFT code, in periodic amorphous cells of about 72 metal atoms that a learned potential quenched and r²SCAN relaxed. r²SCAN found the structures, and the hybrids are single points there. DD-PBE0 has 1/ε∞ of exact exchange, and HISS is a double range-separated hybrid. Each site is an O that was chosen beside its cell's widest void. \"HSE06, relaxed\" is no single point, but has each structure converged again in HSE06. At each charge DFT relaxed starting structures about the site. Where a first round of those gave a form of the wanted sort, with an even number of electrons, a learned potential proposed more. The lowest form of that sort was taken, which needn't be the lowest in the cell. Where hops were searched, it then settled, step by step, into any lower minimum that it reaches with its charge kept, either over less than 0.2 eV or, if that minimum is no hop away, by a way no higher than its lowest hop. The film wasn't annealed about it. The two added O stay bonded: as a molecule at 0, a superoxide at −1 and a peroxide at −2. Unlike other even forms, the molecule was relaxed with spin, as a triplet, and has to keep at least 1.4 of its spin of 2 on its own atoms. Two separate added O may lie lower, and so may the charge −4, as two oxide ions. The first starts lay within about 3.5 Å of the chosen O, and were followed wherever they relaxed to. No dispersion correction was added, which would lower a molecule's energy in the film. Its turning and rattling are treated as harmonic vibrations, which is crude in a wide void. A formation energy has the Fermi level at the same method's conduction edge, counts O from ½O₂ at rest, and has Kumagai and Oba's correction for a charge's images. A level (q/q′) is the Fermi level at which those charges' lowest forms tie. Unless they say otherwise, levels are counted from the same method's conduction edge in the perfect cell, with its atoms at rest, so a positive one is in the band. The valence edge is that cell's highest filled level, and a level under it means that the holes would rather be in the band. Two charges' forms may lie at different places, and what is calculated from both then includes the energy of that move. A site that has no such form, as one that traps nothing, has no value. Two sites that lead to one form count once. The methods share their sites, so they can agree on a difference that is only the sites' scatter. At 30 sites of ten such defects in three compositions, r²SCAN's search was repeated with up to twice the starts and other random shakes. Of their 55 forms, 51 kept their energy within 0.05 eV. The other four differed by 0.3 to 0.5 eV (20 to 35% of r²SCAN's mean gap), two each way, so a search can miss a lower form. In cells four times as large, relaxed again in r²SCAN at the lower cutoff and with no new search, 55 formation energies moved by 0.13 eV, and 39 levels by 0.12 (root mean squares; both about 9% of that gap). Those of charged added O, of two holes and of two trapped electrons moved by up to 0.5. At the same structures, 16 r²SCAN levels differed in VASP by 0.04 eV, and 47 formation energies by 0.08 (root mean squares; 3 and 6% of that gap). From each method's conduction edge, 27 two-electron levels of added O, and of N, F or Cl in an O's place, lay on average 0.60 eV higher in r²SCAN than in the RPA with G₀W₀'s edge, and 0.42 higher in HSE06 (20 and 14% of G₀W₀'s gap). DD-PBE0's and HISS's differed from the RPA's by 2 and 4% of it (root mean squares). No energy or level of this defect in an amorphous film was compared with a measurement, so those and their trends with composition are unchecked. We found no sound measured energy of a peroxide of In, Ga or Zn. In crystals, the enthalpies of making Li₂O₂, SrO₂ and BaO₂ from their metals' oxides and O₂ were compared with measured ones, at 298 K and with r²SCAN's harmonic modes. HSE06's were too high by 0.29 eV for each added O (a root mean square; 49% of their size), which misses our bar of 0.2 eV, DD-PBE0's by 49%, HISS's by 41% and r²SCAN's by 27%. HSE06's changes between metals were off by 17% of the measured changes, within our bar of 50%. HSE06's gap of amorphous InGaZnO₄ is 21% under measured ones, and DD-PBE0's and HISS's are 8 to 9% over."], "members": [{"member": "In:Ga:Zn = 2:1:3, cooled at 10 K/ps", "note": "Over 7 of 7 sites, with a standard error of about 0.21. Hops were searched at 7 sites, which lets a form settle lower.", "r²SCAN": 0.99, "HSE06": 1.61, "DD-PBE0": 1.6, "HISS": 1.6, "HSE06, relaxed": 1.56}, {"member": "In:Ga:Zn = 5:1:3, cooled at 10 K/ps", "note": "Over 6 of 6 sites, with a standard error of about 0.21. Hops were searched at 6 sites, which lets a form settle lower.", "r²SCAN": 0.69, "HSE06": 1.22, "DD-PBE0": 1.21, "HISS": 1.16, "HSE06, relaxed": 1.18}], "agreement": {"margin": 0.3, "all methods": {"on_each_member's_sign": {"agree": 2, "disagree": 0}, "on_each_pair's_order": {"agree": 0, "disagree": 0, "too_close_to_tell": 1}}, "HSE06 against r²SCAN": {"on_each_member's_sign": {"agree": 2, "disagree": 0}, "on_each_pair's_order": {"agree": 0, "disagree": 0, "too_close_to_tell": 1}, "mean_difference": 0.575, "mean_absolute_difference_as_percent_of_the_mean_size": 68.5, "mean_absolute_difference_in_changes_between_members_as_percent_of_their_mean_size": 30.0}, "DD-PBE0 against r²SCAN": {"on_each_member's_sign": {"agree": 2, "disagree": 0}, "on_each_pair's_order": {"agree": 0, "disagree": 0, "too_close_to_tell": 1}, "mean_difference": 0.565, "mean_absolute_difference_as_percent_of_the_mean_size": 67.3, "mean_absolute_difference_in_changes_between_members_as_percent_of_their_mean_size": 30.0}, "HISS against r²SCAN": {"on_each_member's_sign": {"agree": 2, "disagree": 0}, "on_each_pair's_order": {"agree": 0, "disagree": 0, "too_close_to_tell": 1}, "mean_difference": 0.54, "mean_absolute_difference_as_percent_of_the_mean_size": 64.3, "mean_absolute_difference_in_changes_between_members_as_percent_of_their_mean_size": 46.7}, "HSE06, relaxed against r²SCAN": {"on_each_member's_sign": {"agree": 2, "disagree": 0}, "on_each_pair's_order": {"agree": 0, "disagree": 0, "too_close_to_tell": 1}, "mean_difference": 0.53, "mean_absolute_difference_as_percent_of_the_mean_size": 63.1, "mean_absolute_difference_in_changes_between_members_as_percent_of_their_mean_size": 26.7}}}, {"quantity": "the mean over sites of the formation energy at charge −1, in eV", "methods_and_checks": ["Plane-wave PAW DFT in our DFT code, in periodic amorphous cells of about 72 metal atoms that a learned potential quenched and r²SCAN relaxed. r²SCAN found the structures, and the hybrids are single points there. DD-PBE0 has 1/ε∞ of exact exchange, and HISS is a double range-separated hybrid. Each site is an O that was chosen beside its cell's widest void. \"HSE06, relaxed\" is no single point, but has each structure converged again in HSE06. At each charge DFT relaxed starting structures about the site. Where a first round of those gave a form of the wanted sort, with an even number of electrons, a learned potential proposed more. The lowest form of that sort was taken, which needn't be the lowest in the cell. Where hops were searched, it then settled, step by step, into any lower minimum that it reaches with its charge kept, either over less than 0.2 eV or, if that minimum is no hop away, by a way no higher than its lowest hop. The film wasn't annealed about it. The two added O stay bonded: as a molecule at 0, a superoxide at −1 and a peroxide at −2. Unlike other even forms, the molecule was relaxed with spin, as a triplet, and has to keep at least 1.4 of its spin of 2 on its own atoms. Two separate added O may lie lower, and so may the charge −4, as two oxide ions. The first starts lay within about 3.5 Å of the chosen O, and were followed wherever they relaxed to. No dispersion correction was added, which would lower a molecule's energy in the film. Its turning and rattling are treated as harmonic vibrations, which is crude in a wide void. A formation energy has the Fermi level at the same method's conduction edge, counts O from ½O₂ at rest, and has Kumagai and Oba's correction for a charge's images. A level (q/q′) is the Fermi level at which those charges' lowest forms tie. Unless they say otherwise, levels are counted from the same method's conduction edge in the perfect cell, with its atoms at rest, so a positive one is in the band. The valence edge is that cell's highest filled level, and a level under it means that the holes would rather be in the band. Two charges' forms may lie at different places, and what is calculated from both then includes the energy of that move. A site that has no such form, as one that traps nothing, has no value. Two sites that lead to one form count once. The methods share their sites, so they can agree on a difference that is only the sites' scatter. At 30 sites of ten such defects in three compositions, r²SCAN's search was repeated with up to twice the starts and other random shakes. Of their 55 forms, 51 kept their energy within 0.05 eV. The other four differed by 0.3 to 0.5 eV (20 to 35% of r²SCAN's mean gap), two each way, so a search can miss a lower form. In cells four times as large, relaxed again in r²SCAN at the lower cutoff and with no new search, 55 formation energies moved by 0.13 eV, and 39 levels by 0.12 (root mean squares; both about 9% of that gap). Those of charged added O, of two holes and of two trapped electrons moved by up to 0.5. At the same structures, 16 r²SCAN levels differed in VASP by 0.04 eV, and 47 formation energies by 0.08 (root mean squares; 3 and 6% of that gap). From each method's conduction edge, 27 two-electron levels of added O, and of N, F or Cl in an O's place, lay on average 0.60 eV higher in r²SCAN than in the RPA with G₀W₀'s edge, and 0.42 higher in HSE06 (20 and 14% of G₀W₀'s gap). DD-PBE0's and HISS's differed from the RPA's by 2 and 4% of it (root mean squares). No energy or level of this defect in an amorphous film was compared with a measurement, so those and their trends with composition are unchecked. We found no sound measured energy of a peroxide of In, Ga or Zn. In crystals, the enthalpies of making Li₂O₂, SrO₂ and BaO₂ from their metals' oxides and O₂ were compared with measured ones, at 298 K and with r²SCAN's harmonic modes. HSE06's were too high by 0.29 eV for each added O (a root mean square; 49% of their size), which misses our bar of 0.2 eV, DD-PBE0's by 49%, HISS's by 41% and r²SCAN's by 27%. HSE06's changes between metals were off by 17% of the measured changes, within our bar of 50%. HSE06's gap of amorphous InGaZnO₄ is 21% under measured ones, and DD-PBE0's and HISS's are 8 to 9% over."], "members": [{"member": "In:Ga:Zn = 2:1:3, cooled at 10 K/ps", "note": "Over 7 of 7 sites, with a standard error of about 0.13. Hops were searched at 7 sites, which lets a form settle lower.", "r²SCAN": 0.6, "HSE06": 0.89, "DD-PBE0": 0.52, "HISS": 0.35}, {"member": "In:Ga:Zn = 5:1:3, cooled at 10 K/ps", "note": "Over 6 of 6 sites, with a standard error of about 0.12. Hops were searched at 6 sites, which lets a form settle lower.", "r²SCAN": 0.36, "HSE06": 0.63, "DD-PBE0": 0.29, "HISS": 0.06, "HSE06, relaxed": 0.57}], "agreement": {"margin": 0.19, "all methods": {"on_each_member's_sign": {"agree": 1, "disagree": 0, "too_close_to_tell": 1}, "on_each_pair's_order": {"agree": 1, "disagree": 0}}, "HSE06 against r²SCAN": {"on_each_member's_sign": {"agree": 2, "disagree": 0}, "on_each_pair's_order": {"agree": 1, "disagree": 0}, "mean_difference": 0.28, "mean_absolute_difference_as_percent_of_the_mean_size": 58.3, "mean_absolute_difference_in_changes_between_members_as_percent_of_their_mean_size": 8.3}, "DD-PBE0 against r²SCAN": {"on_each_member's_sign": {"agree": 2, "disagree": 0}, "on_each_pair's_order": {"agree": 1, "disagree": 0}, "mean_difference": -0.075, "mean_absolute_difference_as_percent_of_the_mean_size": 15.6, "mean_absolute_difference_in_changes_between_members_as_percent_of_their_mean_size": 4.2}, "HISS against r²SCAN": {"on_each_member's_sign": {"agree": 1, "disagree": 0, "too_close_to_tell": 1}, "on_each_pair's_order": {"agree": 1, "disagree": 0}, "mean_difference": -0.275, "mean_absolute_difference_as_percent_of_the_mean_size": 57.3, "mean_absolute_difference_in_changes_between_members_as_percent_of_their_mean_size": 20.8}}}, {"quantity": "the mean over sites of the formation energy at charge −2, in eV", "methods_and_checks": ["Plane-wave PAW DFT in our DFT code, in periodic amorphous cells of about 72 metal atoms that a learned potential quenched and r²SCAN relaxed. r²SCAN found the structures, and the hybrids are single points there. DD-PBE0 has 1/ε∞ of exact exchange, and HISS is a double range-separated hybrid. Each site is an O that was chosen beside its cell's widest void. \"HSE06, relaxed\" is no single point, but has each structure converged again in HSE06. At each charge DFT relaxed starting structures about the site. Where a first round of those gave a form of the wanted sort, with an even number of electrons, a learned potential proposed more. The lowest form of that sort was taken, which needn't be the lowest in the cell. Where hops were searched, it then settled, step by step, into any lower minimum that it reaches with its charge kept, either over less than 0.2 eV or, if that minimum is no hop away, by a way no higher than its lowest hop. The film wasn't annealed about it. The two added O stay bonded: as a molecule at 0, a superoxide at −1 and a peroxide at −2. Unlike other even forms, the molecule was relaxed with spin, as a triplet, and has to keep at least 1.4 of its spin of 2 on its own atoms. Two separate added O may lie lower, and so may the charge −4, as two oxide ions. The first starts lay within about 3.5 Å of the chosen O, and were followed wherever they relaxed to. No dispersion correction was added, which would lower a molecule's energy in the film. Its turning and rattling are treated as harmonic vibrations, which is crude in a wide void. A formation energy has the Fermi level at the same method's conduction edge, counts O from ½O₂ at rest, and has Kumagai and Oba's correction for a charge's images. A level (q/q′) is the Fermi level at which those charges' lowest forms tie. Unless they say otherwise, levels are counted from the same method's conduction edge in the perfect cell, with its atoms at rest, so a positive one is in the band. The valence edge is that cell's highest filled level, and a level under it means that the holes would rather be in the band. Two charges' forms may lie at different places, and what is calculated from both then includes the energy of that move. A site that has no such form, as one that traps nothing, has no value. Two sites that lead to one form count once. The methods share their sites, so they can agree on a difference that is only the sites' scatter. At 30 sites of ten such defects in three compositions, r²SCAN's search was repeated with up to twice the starts and other random shakes. Of their 55 forms, 51 kept their energy within 0.05 eV. The other four differed by 0.3 to 0.5 eV (20 to 35% of r²SCAN's mean gap), two each way, so a search can miss a lower form. In cells four times as large, relaxed again in r²SCAN at the lower cutoff and with no new search, 55 formation energies moved by 0.13 eV, and 39 levels by 0.12 (root mean squares; both about 9% of that gap). Those of charged added O, of two holes and of two trapped electrons moved by up to 0.5. At the same structures, 16 r²SCAN levels differed in VASP by 0.04 eV, and 47 formation energies by 0.08 (root mean squares; 3 and 6% of that gap). From each method's conduction edge, 27 two-electron levels of added O, and of N, F or Cl in an O's place, lay on average 0.60 eV higher in r²SCAN than in the RPA with G₀W₀'s edge, and 0.42 higher in HSE06 (20 and 14% of G₀W₀'s gap). DD-PBE0's and HISS's differed from the RPA's by 2 and 4% of it (root mean squares). No energy or level of this defect in an amorphous film was compared with a measurement, so those and their trends with composition are unchecked. We found no sound measured energy of a peroxide of In, Ga or Zn. In crystals, the enthalpies of making Li₂O₂, SrO₂ and BaO₂ from their metals' oxides and O₂ were compared with measured ones, at 298 K and with r²SCAN's harmonic modes. HSE06's were too high by 0.29 eV for each added O (a root mean square; 49% of their size), which misses our bar of 0.2 eV, DD-PBE0's by 49%, HISS's by 41% and r²SCAN's by 27%. HSE06's changes between metals were off by 17% of the measured changes, within our bar of 50%. HSE06's gap of amorphous InGaZnO₄ is 21% under measured ones, and DD-PBE0's and HISS's are 8 to 9% over."], "members": [{"member": "In:Ga:Zn = 2:1:3, cooled at 10 K/ps", "note": "Over 7 of 7 sites, with a standard error of about 0.12. Hops were searched at 7 sites, which lets a form settle lower.", "r²SCAN": 0.21, "HSE06": 0.28, "DD-PBE0": -0.43, "HISS": -0.72, "HSE06, relaxed": 0.2}, {"member": "In:Ga:Zn = 5:1:3, cooled at 10 K/ps", "note": "Over 5 of 6 sites, with a standard error of about 0.12. Hops were searched at 6 sites, which lets a form settle lower.", "r²SCAN": 0.47, "HSE06": 0.59, "DD-PBE0": -0.07, "HISS": -0.39, "HSE06, relaxed": 0.49}], "agreement": {"margin": 0.18, "all methods": {"on_each_member's_sign": {"agree": 0, "disagree": 2}, "on_each_pair's_order": {"agree": 1, "disagree": 0}}, "HSE06 against r²SCAN": {"on_each_member's_sign": {"agree": 2, "disagree": 0}, "on_each_pair's_order": {"agree": 1, "disagree": 0}, "mean_difference": 0.095, "mean_absolute_difference_as_percent_of_the_mean_size": 27.9, "mean_absolute_difference_in_changes_between_members_as_percent_of_their_mean_size": 19.2}, "DD-PBE0 against r²SCAN": {"on_each_member's_sign": {"agree": 0, "disagree": 1, "too_close_to_tell": 1}, "on_each_pair's_order": {"agree": 1, "disagree": 0}, "mean_difference": -0.59, "mean_absolute_difference_as_percent_of_the_mean_size": 173.5, "mean_absolute_difference_in_changes_between_members_as_percent_of_their_mean_size": 38.5}, "HISS against r²SCAN": {"on_each_member's_sign": {"agree": 0, "disagree": 2}, "on_each_pair's_order": {"agree": 1, "disagree": 0}, "mean_difference": -0.895, "mean_absolute_difference_as_percent_of_the_mean_size": 263.2, "mean_absolute_difference_in_changes_between_members_as_percent_of_their_mean_size": 26.9}, "HSE06, relaxed against r²SCAN": {"on_each_member's_sign": {"agree": 2, "disagree": 0}, "on_each_pair's_order": {"agree": 1, "disagree": 0}, "mean_difference": 0.005, "mean_absolute_difference_as_percent_of_the_mean_size": 4.4, "mean_absolute_difference_in_changes_between_members_as_percent_of_their_mean_size": 11.5}}}]}